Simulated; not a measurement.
{"formula": "Pb8O5(PO4)2", "space_group": "C2/m", "property": "electric field gradients and quadrupole couplings", "method": {"name": "r²SCAN+rVV10", "program": "dft", "known_error": "In our tests on 74 crystals, 83 quadrupole couplings of various elements lay typically 10% from the measured ones, and within 25% four times in five, though small ones can be far off."}, "notes": ["The gradients are for atoms at rest. Vzz is the tensor's principal value of largest size. A coupling is the size of eQVzz/h, for the isotope's tabulated quadrupole moment Q (Stone, IAEA, INDC(NDS)-0833, 2021). A site's number counts its element's sites in the structure's order.", "Spin–orbit coupling is left out, which can move the gradients at and beside Pb. In our tests it moved some heavy elements' by next to nothing, and Bi's in Bi₂Se₃ by over half.", "The remaining notes are on the crystal's structure and ground state.", "The gap in r²SCAN+rVV10 is typically 20 to 30% too narrow, by our tests.", "With spin–orbit coupling a gap in r²SCAN+rVV10 is usually too narrow, so it needn't be nearer the real one than the gap without."], "caution": "Some of these results are doubtful; see the notes after them.", "values": {"sites": {"Pb1": {"Vzz_1e21_V_per_m2": -51.6, "asymmetry": 0.75}, "Pb2": {"Vzz_1e21_V_per_m2": -27.4, "asymmetry": 0.35}, "Pb3": {"Vzz_1e21_V_per_m2": -65.6, "asymmetry": 0.09}, "Pb4": {"Vzz_1e21_V_per_m2": -47.5, "asymmetry": 0.15}, "Pb5": {"Vzz_1e21_V_per_m2": -39.8, "asymmetry": 0.79}, "Pb6": {"Vzz_1e21_V_per_m2": -47.0, "asymmetry": 0.58}, "P1": {"Vzz_1e21_V_per_m2": -0.52, "asymmetry": 0.77}, "P2": {"Vzz_1e21_V_per_m2": -0.88, "asymmetry": 0.33}, "O1": {"Vzz_1e21_V_per_m2": 7.88, "asymmetry": 0.02, "Vzz_axis": "towards a neighbouring P", "isotope": "17O", "quadrupole_coupling_size_MHz": 4.88, "highest_NQR_line_MHz": 1.46}, "O2": {"Vzz_1e21_V_per_m2": 1.76, "asymmetry": 0.9, "Vzz_axis": "at 27° to its shortest bond (to Pb)", "isotope": "17O", "quadrupole_coupling_size_MHz": 1.09, "highest_NQR_line_MHz": 0.293}, "O3": {"Vzz_1e21_V_per_m2": 7.86, "asymmetry": 0.33, "Vzz_axis": "along c (towards a neighbouring P)", "isotope": "17O", "quadrupole_coupling_size_MHz": 4.87, "highest_NQR_line_MHz": 1.43}, "O4": {"Vzz_1e21_V_per_m2": -2.83, "asymmetry": 0.47, "Vzz_axis": "at 73° to its shortest bond (to Pb)", "isotope": "17O", "quadrupole_coupling_size_MHz": 1.75, "highest_NQR_line_MHz": 0.506}, "O5": {"Vzz_1e21_V_per_m2": 8.13, "asymmetry": 0.27, "Vzz_axis": "towards a neighbouring P", "isotope": "17O", "quadrupole_coupling_size_MHz": 5.03, "highest_NQR_line_MHz": 1.49}, "O6": {"Vzz_1e21_V_per_m2": 7.96, "asymmetry": 0.22, "Vzz_axis": "towards a neighbouring P", "isotope": "17O", "quadrupole_coupling_size_MHz": 4.93, "highest_NQR_line_MHz": 1.46}, "O7": {"Vzz_1e21_V_per_m2": 8.46, "asymmetry": 0.35, "Vzz_axis": "towards a neighbouring P", "isotope": "17O", "quadrupole_coupling_size_MHz": 5.24, "highest_NQR_line_MHz": 1.54}, "O8": {"Vzz_1e21_V_per_m2": -2.43, "asymmetry": 0.8, "Vzz_axis": "at 82° to its shortest bond (to Pb)", "isotope": "17O", "quadrupole_coupling_size_MHz": 1.51, "highest_NQR_line_MHz": 0.412}}}, "structure": {"cell": {"a": 10.632, "b": 10.152, "c": 14.323, "beta": 98.63}, "sites": [["Pb", "4i", 0.0681, 0, 0.2089], ["Pb", "4i", 0.1582, 0, 0.6151], ["Pb", "4i", 0.2441, 0, 0.9889], ["Pb", "4i", 0.4295, 0, 0.8001], ["Pb", "8j", 0.0925, 0.2546, 0.4095], ["Pb", "8j", 0.1899, 0.2414, 0.7969], ["P", "4g", 0, 0.2452, 0], ["P", "4i", 0.3436, 0, 0.4028], ["O", "4i", 0.2004, 0, 0.3614], ["O", "4i", 0.2281, 0, 0.8359], ["O", "4i", 0.3564, 0, 0.5113], ["O", "8j", 0.0289, 0.1425, 0.7094], ["O", "8j", 0.0728, 0.157, 0.9375], ["O", "8j", 0.0961, 0.3314, 0.0646], ["O", "8j", 0.0957, 0.3749, 0.634], ["O", "8j", 0.1919, 0.3564, 0.3069]], "relaxed_in": "r²SCAN+rVV10", "starting_structure": "a measured one from the Crystallography Open Database"}, "ground_state": {"method": "r²SCAN+rVV10", "program": "dft", "energy_above_hull_meV_per_atom": 0, "magnetic_order": "none"}, "notes_on_the_results": {"notes": ["By Löwdin's projections, O5's p orbital along the axis of Vzz holds 1.54 electrons, and the two across it 1.76 each on average; O6's p orbital along the axis of Vzz holds 1.55 electrons, and the two across it 1.77 each on average; O7's p orbital along the axis of Vzz holds 1.54 electrons, and the two across it 1.77 each on average. These counts move charge from anions to cations, so they compare only between sites with like neighbours, and to about 0.03 electron. In our tests such counts followed large changes of a gradient, but not always those of about 10%.", "We haven't compared a gradient at Pb1, Pb2, Pb3, Pb4, Pb5 and Pb6 with measurement, so the known error doesn't cover it.", "Where the asymmetry is near 1, Vzz's sign and axis say little.", "The remaining notes are on the crystal's structure and ground state.", "The ground state's band edges weren't searched for again with spin–orbit coupling, so its gap with that may be too wide."]}, "run_times": {"this_property": ["r²SCAN+rVV10 single point with electric field gradients (46 atoms, 50 k-points): 32 s on 16 vCPUs (AMD EPYC).", "r²SCAN+rVV10 single point (46 atoms, 50 k-points): 47 s on 16 vCPUs (AMD EPYC).", "Together these used 21 vCPU-minutes."]}}